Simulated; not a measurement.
{"formula": "Y3Pd4Sn", "space_group": "Pm", "property": "Bader charges", "method": {"name": "r²SCAN, with Bader's analysis of the density", "program": "our DFT code", "known_error": "In our tests on over 100 crystals, our DFT code's and VASP's mean charges of an element differed by 0.01 e in the median, and by about 0.3 e at most, in perchlorates, where our DFT code's match a calculation with all the electrons."}, "notes": ["Sites are numbered by element in the order of the structure's list, and are given only where an element's atoms differ by 0.05 e or more.", "A Bader charge is not an oxidation state: in a salt it's usually smaller, and in an alloy it also counts how the atoms share the space.", "Our own script averages the atoms' charges, and gives any maximum of the density on a bond between two like atoms of a non-metal or metalloid to those atoms.", "Electrons between the atoms, as in an electride, count as an atom's unless the density has a maximum there.", "The values leave out spin–orbit coupling."], "values": {"mean_charges_e": {"Y": 1.68, "Pd": -1.29, "Sn": 0.12}, "charges_of_unlike_sites_e": {"Pd1": -1.26, "Pd2": -1.23, "Pd3": -1.53, "Pd4": -1.15}, "mean_basin_volumes_Å3": {"Y": 15.8, "Pd": 24.7, "Sn": 23.0}}, "structure": {"cell": {"a": 5.441, "b": 4.528, "c": 6.857, "beta": 90.93}, "sites": [["Y", "1a", 0, 0, 0], ["Y", "1a", 0.2121, 0, 0.4966], ["Y", "1b", 0.5049, 0.5, 0.866], ["Pd", "1a", 0.5217, 0, 0.1591], ["Pd", "1a", 0.7061, 0, 0.6182], ["Pd", "1b", 0.005, 0.5, 0.7106], ["Pd", "1b", 0.2096, 0.5, 0.227], ["Sn", "1b", 0.7208, 0.5, 0.352]], "relaxed_in": "r²SCAN", "starting_structure": "a calculated one from the Open Quantum Materials Database"}, "ground_state": {"method": "r²SCAN", "program": "our DFT code", "energy_above_hull_meV_per_atom": 86, "magnetic_order": "none"}, "run_times": {"this_property": ["Our DFT code, r²SCAN single point with Bader charges (8 atoms, 540 k-points): 13 s on 16 vCPUs (AMD EPYC)."]}}